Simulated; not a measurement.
{"formula": "YTiGe3", "space_group": "P6_3/mmc", "property": "electric field gradients and quadrupole couplings", "method": {"name": "r²SCAN", "program": "dft", "known_error": "In our tests on 74 crystals, 83 quadrupole couplings of various elements lay typically 10% from the measured ones, and within 25% four times in five, though small ones can be far off."}, "notes": ["The gradients are for atoms at rest. Vzz is the tensor's principal value of largest size. A coupling is the size of eQVzz/h, for the isotope's tabulated quadrupole moment Q (Stone, IAEA, INDC(NDS)-0833, 2021)."], "caution": "Some of these results are doubtful; see the notes after them.", "values": {"sites": {"Y": {"Vzz_1e21_V_per_m2": 1.64, "asymmetry": 0.0}, "Ti": {"Vzz_1e21_V_per_m2": -3.48, "asymmetry": 0.0, "Vzz_axis": "along c", "isotope": "49Ti", "quadrupole_coupling_size_MHz": 20.8, "highest_NQR_line_MHz": 4.45}, "Ge": {"Vzz_1e21_V_per_m2": -2.48, "asymmetry": 0.81, "isotope": "73Ge", "quadrupole_coupling_size_MHz": 11.7, "highest_NQR_line_MHz": 1.85}}}, "structure": {"cell": {"a": 6.188, "c": 5.813}, "sites": [["Y", "2c", "1/3", "2/3", 0.25], ["Ti", "2a", 0, 0, 0], ["Ge", "6h", 0.8017, 0.6034, 0.25]], "relaxed_in": "r²SCAN", "starting_structure": "a calculated one from the Alexandria database"}, "ground_state": {"method": "r²SCAN", "program": "dft", "energy_above_hull_meV_per_atom": 34, "magnetic_order": "none"}, "notes_on_the_results": {"notes": ["At Y and Ge, a coarser mesh of k-points may change the gradient by up to a quarter, or by 0.04 × 10²¹ V/m² where it is small.", "Where the asymmetry is near 1, Vzz's sign and axis say little."]}, "run_times": {"this_property": ["r²SCAN single point with electric field gradients, 2 runs (10 atoms): 6 s (11×11×11 k-mesh) and 12 s (2,366 k-points) on 16 vCPUs (AMD EPYC)."]}}